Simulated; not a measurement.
{"formula": "GdBr2F", "space_group": "P6_3/mmc", "property": "band gap", "method": {"name": "HSE06, without phonons or spin–orbit coupling", "program": "dft", "known_error": "In our tests on ten ionic halides to which it gave 4 to 6 eV, HSE06 was 1.1 to 2.6 eV narrower than the measured band gap."}, "notes": ["HSE06 with spin–orbit coupling isn't set up here for magnets.", "The remaining notes are on the crystal's structure and ground state.", "r²SCAN+rVV10 can choose the wrong magnetic order, or give one to a crystal that really has none."], "caution": "The crystal's structure or ground state is in some doubt; see the notes after the results.", "values": {"band_gap_eV": 4.7, "gap_type": "direct", "valence_top_at": "Γ", "conduction_bottom_at": "Γ", "least_direct_gap_eV": 4.7, "band_gap_with_spin_orbit_eV": null}, "structure": {"cell": {"a": 4.011, "c": 13.957}, "sites": [["Gd", "2b", 0, 0, 0.25], ["Br", "4f", "1/3", "2/3", 0.6117], ["F", "2c", "1/3", "2/3", 0.25]], "relaxed_in": "r²SCAN+rVV10", "starting_structure": "a guess, made by putting other elements into another crystal's structure, and relaxing or resizing it with learned potentials"}, "ground_state": {"method": "r²SCAN+rVV10", "program": "dft", "energy_above_hull_meV_per_atom": 0, "band_gap_eV": 3.29, "magnetic_order": "ferromagnetic", "kind_of_order_is_decided_in_this_method": false}, "notes_on_the_results": {"notes": ["Both edges belong to the majority spin.", "The remaining notes are on the crystal's structure and ground state.", "The magnetic order is undecided, since the lowest states are too close to rank with confidence."]}, "run_times": {"this_property": ["HSE06 single point with band energies (8 atoms, 50 k-points, bands at 5 k-points, spin-polarised): 26 s on 16 vCPUs (Intel Xeon)."]}}